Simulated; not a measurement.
{"step": "SiH2I2* → SiHI2* + H*", "covered_by": "Me-amd*, 4 in the cell, or 2.7 a nm²", "abbreviations": {"Me-amd": "N,N'-dimethylacetamidinate, C4H9N2"}, "face": "CoSi₂(111)", "about": "Part of a network of reactions for the thermal atomic layer deposition of CoSi2 on itself. The slab was cut from the crystal at rev-vdW-DF2's lattice (a = 5.349 Å), and is 10.7 Å thick, with its lowest 50% of atoms held and Si outermost. In rev-vdW-DF2 it had the lowest surface energy of 18 endings of 9 low-index faces that aren't polar, each in its smallest cell, at chemical potentials midway between those of the film's equilibria with its two neighbouring solids. In rev-vdW-DF2's tests of this slab with Cl, CO and an adatom, a finer k-mesh than the energies' moved an energy of adsorption by up to 0.02 eV (1.6%), a wider cell (where the site was the same) by 0.01 eV (1.2%), and more held layers by 0.09 eV (7.5%), where the percentages are of those energies' mean size.", "method": "Plane-wave PAW DFT in our DFT code. rev-vdW-DF2 made the structures and vibrations, from starts that learned potentials proposed, and r²SCAN+rVV10, optB88-vdW and RPBE are single points on those structures. optB88-vdW is close kin to rev-vdW-DF2, so their agreement shows little. RPBE has no dispersion, so it binds large fragments too weakly, to the slab and to each other. A star marks what is adsorbed. Energies are electronic, with no zero-point energy unless they say so. PET-MAD ran with D3 dispersion. The slab is Co48Si96, with its lowest 72 atoms held, in a cell of 1.49 nm² by 30 Å, with a dipole correction. Its k-mesh is 2×2 shifted for structures and 3×3 shifted for energies, which are extrapolated from a Gaussian smearing of 0.2 eV. Each energy had a search for lower electronic states. rev-vdW-DF2's also tested for a magnet, and the other methods have spin only where it found one. In a bond or a structure the slab's atoms are marked (s) and the layer's (l), and z is from the slab's highest atom under the layer alone. Atoms count as bonded within 1.22 times the sum of their covalent radii plus 0.1 Å, and hollows of different stacking aren't told apart. Wavenumbers are with the slab held still, so by the reduced mass the stretch of a bond to one of its atoms is too low, by up to about half where that atom is much the lighter. The layer is held still too, so the stretch of a heavy atom's bond to one of its light atoms can be several times too low. The layer's copies are spectators, and whatever the equation names is added to them. Every structure has that same count, which stay whole on the slab but are arranged anew, and its energy is taken against the layer alone, as its own search arranged it, which needn't be the lowest way. What is added can squeeze the spectators into the rest of a small cell, which can cost more than on a wide face at this coverage. Only a metal atom that is added, bare or in a complex, may bond to spectators, and not if one of its ligands is their like. Any other bond to one counts as another species, and so as another step. Whether such a layer would form, or last at a process's temperature, isn't tested here. Each reactant and product is at its lowest found, in a cell of its own with the whole layer. But SiH2I2* was sought by landing the free molecule, so a lower form may lie behind a barrier. A path may pass through such a form, and the values still count from the given one.", "the_layer_alone_in_rev-vdW-DF2": {"copies_by_their_bonds": {"N to 1 Co; N to 1 Si": 3, "N to 1 Co and 1 Si; N to 1 Si": 1}}, "search": "The learned potential PET-MAD began 18 scans and 40 guesses with the bonds half made, tried tops in 96 further arrangements of the spectators, and refined the lowest. DFT tried 3 of its lowest paths, and a lower one may exist. Moves between sites, of the spectators too, are taken to be faster than the step.", "known_errors": ["Against 15 barriers of small molecules on Ru, Rh, Ir and NiAl, derived from measurements (three are those of functionals that match molecular beams, one of them RPBE), the mean absolute error was 0.41 eV (46% of the mean size) in rev-vdW-DF2, 0.50 (55%) in r²SCAN+rVV10, 0.35 (39%) in optB88-vdW and 0.16 (18%) in RPBE. On average rev-vdW-DF2 put the 7 from the gas 0.56 eV (77%) too low, the 5 splittings on the surface 0.29 eV (31%) too low and the 3 recombinations 0.28 eV (22%) too high. In rev-vdW-DF2, 29 differences between them of over 0.2 eV (0.87 on average) were 58% off, and 86% had the right sign. So rev-vdW-DF2 missed our pass mark (0.2 eV and 25%, with differences under 50% off and 85% right in sign). RPBE met it. Trends between faces are barely tested. No measured case had a halogen, a precursor or a large ligand, or was on Mo or a silicide.", "That check is of clean faces. Among spectators only two values were checked, water's binding among O on Ru and CO's barrier to burning among O on Rh (with 0.44 of a layer, against the measured 0.5), and the mean absolute error was 0.18 eV (20% of the mean size) in rev-vdW-DF2, 0.33 (37%) in r²SCAN+rVV10, 0.18 (21%) in optB88-vdW and 0.27 (30%) in RPBE. These are too few for a pass.", "A lower arrangement may exist. A fragment that is no step's reactant has seldom had such a start.", "Of 161 random states and tops on covered faces, a search twice as long from another seed found one lower by over 0.1 eV for 29 (18%), by 1.12 eV at most, and only a higher one for 25. It found one for 1 of the 2 that had none.", "In 14 random cases with no spin in the narrower cells, VASP's r²SCAN+rVV10 gave the saddles' heights over their two ends within 0.008 eV of this program's on average (1.0% of their mean size), and 0.04 eV at worst."], "outcome": "The top is a saddle that was converged on DFT's forces, with a negative curvature along its mode. DFT relaxations from its two sides gave the structures before and after it. Those could stop at 0.05 eV/Å, so either may be a shelf and no true minimum.", "top_above_the_reactants_eV": {"covered": {"rev-vdW-DF2": 0.47, "r²SCAN+rVV10": 0.48, "optB88-vdW": 0.5, "RPBE": 1.13, "range": "0.66 eV, 102% of their mean size (0.03 eV without RPBE)"}, "clean": {"rev-vdW-DF2": 0.33, "r²SCAN+rVV10": 0.27, "optB88-vdW": 0.37, "RPBE": 0.25}}, "top_above_the_free_molecule_eV": {"covered": {"rev-vdW-DF2": -0.25, "r²SCAN+rVV10": -0.24, "optB88-vdW": -0.38, "RPBE": 1.53, "range": "1.91 eV, 318% of their mean size (0.14 eV without RPBE)", "signs": "differ, but only by RPBE's"}, "clean": {"rev-vdW-DF2": -0.2, "r²SCAN+rVV10": -0.27, "optB88-vdW": -0.26, "RPBE": 0.49}}, "top_above_the_products_eV": {"covered": {"rev-vdW-DF2": 1.18, "r²SCAN+rVV10": 1.25, "optB88-vdW": 1.29, "RPBE": 1.09, "range": "0.20 eV, 17% of their mean size (0.11 eV without RPBE)"}, "clean": {"rev-vdW-DF2": 1.51, "r²SCAN+rVV10": 1.68, "optB88-vdW": 1.37, "RPBE": 1.18}}, "reaction_energy_eV": {"covered": {"rev-vdW-DF2": -0.71, "r²SCAN+rVV10": -0.77, "optB88-vdW": -0.79, "RPBE": 0.04, "range": "0.83 eV, 144% of their mean size (0.08 eV without RPBE)", "signs": "differ, but only by RPBE's"}, "clean": {"rev-vdW-DF2": -1.18, "r²SCAN+rVV10": -1.42, "optB88-vdW": -1.0, "RPBE": -0.93}}, "rates": {"about": "By transition-state theory, at kT/h over the highest in free energy of the top and the two sides, with no tunnelling, diffusion or count of equivalent paths. Where two fragments meet, a constant is per site, and is to be multiplied by both coverages. The adsorbate's atoms vibrate harmonically on a rigid slab, with imaginary modes and those under 50 cm⁻¹ raised to that, which understates the entropy of what is loosely bound. They leave out the layer's own vibrations and the entropy of its arrangements.", "°C": [200, 300, 400], "forward": {"rev-vdW-DF2_zero_point_change_to_the_top_eV": -0.08, "rev-vdW-DF2_prefactor_over_the_top_at_300_°C_per_s": "1.7e+12", "log10_rate_constant_per_s": {"rev-vdW-DF2": [8.1, 8.8, 9.4], "r²SCAN+rVV10": [8.0, 8.7, 9.3], "optB88-vdW": [7.7, 8.5, 9.1], "RPBE": [1.0, 3.0, 4.4], "range": [7.1, 5.8, 5.0], "range_without_RPBE": [0.4, 0.3, 0.3]}}, "backward": {"rev-vdW-DF2_zero_point_change_to_the_top_eV": -0.06, "rev-vdW-DF2_prefactor_over_the_top_at_300_°C_per_s": "9.4e+12", "log10_rate_constant_per_s": {"rev-vdW-DF2": [1.0, 3.1, 4.6], "r²SCAN+rVV10": [0.2, 2.5, 4.1], "optB88-vdW": [-0.2, 2.1, 3.8], "RPBE": [1.9, 3.9, 5.3], "range": [2.1, 1.8, 1.5], "range_without_RPBE": [1.2, 1.0, 0.8]}}, "from_the_gas": {"about": "Of an ideal gas that is trapped at every collision, and then either leaves or takes this step, on 15 sites a nm². It assumes a free way to where the path begins, which may be a ready hole in the layer, so the real chance may be orders of magnitude lower.", "collisions_per_site_and_s_at_10_Pa": [4800.0, 4400.0, 4000.0], "log10_chance_per_collision_if_the_way_in_is_free": {"rev-vdW-DF2": [-1.3, -1.7, -1.9], "r²SCAN+rVV10": [-1.4, -1.8, -2.0], "optB88-vdW": [-0.2, -0.6, -1.0], "RPBE": [-20.2, -17.3, -15.2], "range": [20.0, 16.7, 14.2], "range_without_RPBE": [1.2, 1.2, 1.0]}}}, "in_rev-vdW-DF2": {"apart": {"SiH2I2*": "no bond to the slab", "H*": "H to 1 Co and 1 Si", "SiHI2*": "Si to 1 Co and 1 Si"}, "along_the_path": {"before": {"eV_against_the_top_on_the_structures_mesh": -0.26, "parting_Si2–H3_Å": 1.48, "bonded": "it lies clear of the slab"}, "top": {"eV_against_the_top_on_the_structures_mesh": 0.0, "parting_Si2–H3_Å": 1.68, "bonded": "H to 1 Si"}, "after": {"eV_against_the_top_on_the_structures_mesh": -0.15, "parting_Si2–H3_Å": 2.49, "bonded": "H to 1 Si"}}, "at_the_top": {"bonds_to_the_slab_Å": {"H3–Si(s)": [1.9]}, "own_bonds_Å": {"I1–Si2": 2.54, "Si2–H3": 1.68, "Si2–H4": 1.51, "Si2–I5": 2.66}, "bader_charge_e": -0.52, "bader_charges_e": {"I1": -0.46, "Si2": 1.45, "H3": -0.39, "H4": -0.63, "I5": -0.49}, "work_function_eV": {"the_layer_alone": 2.35, "with_it": 3.53}, "wavenumbers_cm-1": "204i 20 29 42 53 56 84 222 284 404 622 697 751 1119 2059", "to_the_nearest_spectators_Å": ["Si2–H(l) 2.46", "I1–H(l) 2.97", "I1–H(l) 3.00"], "structure_Å": "I1 0.00 0.00 3.37; Si2 -1.06 -2.29 3.08; H3 -0.45 -3.08 1.73; H4 -2.37 -1.87 2.46; I5 -1.84 -2.90 5.55; Si(s) -0.20 -3.77 -0.02; H(l) -1.94 -4.58 3.20; H(l) 1.24 2.30 1.96; H(l) 2.99 -0.20 3.16"}}, "notes": ["Some of the clean face's values are from a cell of another width.", "On the clean face, the saddle's mode hardly changes the reacting Si–H distance, so it's mainly another motion, such as a turn, a slide or an approach to the slab.", "In RPBE the reactant lies above the free molecule at this structure, so barriers and rates from that state mean little there."], "doubts": ["Some of these results are doubtful; see the notes after them."], "notes_on_the_results": {"doubts": ["In rev-vdW-DF2 2 of 6 starts of SiHI2* on the clean face didn't stay as they were. The lowest of those became SiHI* + I*, 0.36 eV below the given state, which may be short-lived.", "Past the top one product has yet to bond to the surface. DFT didn't follow the rest of the way, so the barrier may be too low."]}, "run_times": ["a search for a fragment's layers with the learned potential PET-MAD (249 atoms): 7,604 s on 16 vCPUs (AMD EPYC).", "anneals by molecular dynamics, and relaxations with a learned potential, and not DFT (204 atoms): 134 s on one shared H100.", "relaxations with a learned potential, and not DFT (204 atoms): 2 s on one shared H100.", "rev-vdW-DF2 relaxation of a slab in our DFT code, 5 runs (204 atoms): 276 to 772 s each on 16 vCPUs (AMD EPYC, Intel Xeon).", "rev-vdW-DF2 single point on a slab in our DFT code, with a search for lower electronic states, 2 runs (204 to 209 atoms): 369 to 492 s each on 32 vCPUs (AMD EPYC, Intel Xeon).", "a search for a fragment's poses with the learned potential PET-MAD (149 atoms): 952 s on 16 vCPUs (AMD EPYC).", "a search for a step's saddles with the learned potential PET-MAD, 2 runs (149 to 209 atoms): 3,096 to 6,136 s each on 16 vCPUs (AMD EPYC).", "a search for a fragment's poses among spectators with the learned potential PET-MAD (209 atoms): 1,432 s on 16 vCPUs (Intel Xeon).", "rev-vdW-DF2 search for a saddle and its ends in our DFT code, with the learned potential PET-MAD choosing the steps (209 atoms): 4,508 s on 16 vCPUs (AMD EPYC).", "r²SCAN+rVV10 single point on a slab in our DFT code, with a search for lower electronic states, 2 runs (204 to 209 atoms): 687 to 999 s each on 32 vCPUs (Intel Xeon).", "optB88-vdW single point on a slab in our DFT code, with a search for lower electronic states, 2 runs (204 to 209 atoms): 76 to 88 s each on 32 vCPUs (AMD EPYC).", "RPBE single point on a slab in our DFT code, with a search for lower electronic states, 2 runs (204 to 209 atoms): 63 to 142 s each on 32 vCPUs (Intel Xeon).", "rev-vdW-DF2 single point on a slab in our DFT code, with a search for lower electronic states (204 atoms): 116 s on 16 vCPUs (Intel Xeon).", "rev-vdW-DF2 force constants of an adsorbate by finite differences in our DFT code (209 atoms): 799 s on 16 vCPUs (AMD EPYC)."]}